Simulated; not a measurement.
{"formula": "Y3SbO7", "space_group": "Cmcm", "property": "a calculation that gave no result", "of": {"calculation": "a search for hops corrected by DFT", "settings": {"ion": "O", "by": "interstitial", "charge": 0, "directions": 1}}, "method": {"name": "a search for hops corrected by DFT, for the crystal as relaxed in r²SCAN", "program": "UPET 0.3.1, and the DFT code"}, "notes": ["The remaining notes are on the crystal's structure and ground state.", "The gap in r²SCAN is typically 20 to 30% too narrow, by our tests."], "caution": "The crystal's structure or ground state is in some doubt; see the notes after the results.", "structure": {"cell": {"a": 7.422, "b": 10.495, "c": 7.462}, "sites": [["Y", "4a", 0, 0, 0], ["Y", "8g", 0.2343, 0.2656, 0.25], ["Sb", "4b", 0, 0.5, 0], ["O", "4c", 0, 0.1376, 0.25], ["O", "4c", 0, 0.4322, 0.25], ["O", "4c", 0, 0.8703, 0.25], ["O", "16h", 0.1959, 0.3755, 0.5299]], "relaxed_in": "r²SCAN", "starting_structure": "a calculated one from the Materials Project"}, "ground_state": {"method": "r²SCAN", "program": "dft", "energy_above_hull_meV_per_atom": 0, "magnetic_order": "none"}, "notes_on_the_results": {"notes": ["No barrier is given for interstitial O in a neutral cell, since one candidate hop's saddle wasn't reached or wasn't sought, and the learned potential's rough energy halfway along it, 0.03 eV in this supercell, leaves open that this hop gives a lower path, once 0.05 eV is allowed for that energy's error. The search ran in the learned potential PET-MAD, in a supercell of 88 atoms that repeats every 10.5 Å, with the crystal's lattice held. The supercell is neutral, but its interstitial may pass charge to the crystal's bands, and a real one may be charged. As the potential relaxes it, without DFT, the interstitial can rest in several forms. Form A is a pair of O atoms 1.47 Å apart that share one O1 site. Form B, which is 0.26 eV higher, is at (0.50, 0.29, 0.14), with 1 O at 1.46 Å. Form C, which is 0.51 eV higher, is at (0.21, 0.13, 0.51), with 1 O at 1.44 Å. Form D, which is 0.51 eV higher, is at (0.39, 0.14, 0.07), with 1 Sb at 2.01 Å and 1 O at 1.44 Å. Form E, which is 0.64 eV higher, is at (0.14, 0.06, 0.75), with 1 O at 1.45 Å. In r²SCAN, with the potential's correction for the cell's size, form A is the lowest, and form E is 0.60 eV higher. Energies are counted from the interstitial's lowest form, and the potential's values, with the same correction for the cell's size, are in brackets. Those values, all of the potential's other figures below and the lengths of the hops come from structures that the potential relaxed and DFT didn't. The interstitial's hop calculated in r²SCAN is one from form A to form E, in which 3 atoms move, but not in step, by 3.02, 1.29 and 0.78 Å, with its saddle at 0.65 eV (0.64). For the lowest interstitial and the form that is 0.60 eV higher, DFT's energy is that of a structure which the potential relaxed and DFT didn't. The potential's own energies, on structures that it relaxed and DFT didn't, give 0.64 eV. Taken as they stand, DFT's give a path along c at 0.65 eV, which includes −0.02 eV for the cell's size, from structures that the potential relaxed and DFT didn't. That figure is at best an upper limit, and doesn't count as a value. For such a defect a potential can be much farther from DFT than for a simple ion in a salt. In the supercell the potential has 0.64 eV for the saddle that limits its own easiest path, and on the same structures, with no atom moved, a second potential, PET-OMat, has 0.65 eV.", "The remaining notes are on the crystal's structure and ground state.", "Learned potentials relaxed some other structures of this formula and put them higher, and DFT didn't calculate them, so one may still be lower."]}, "run_times": {"this_calculation": ["The learned potential PET-MAD, relaxations and nudged elastic bands for an interstitial's hops, then single points of the smaller cell in PET-OMat (89 atoms, at least 13 paths, minima and saddles relaxed again with 177 atoms): 4.2 h on 16 vCPUs (Intel Xeon).", "The learned potential PET-MAD, finite-difference Hessian to precondition DFT's steps, 3 runs (89 atoms): 2.4 to 2.6 min each on 4 vCPUs (AMD EPYC), summing to 7.5 min.", "r²SCAN single point, 6 runs (89 atoms, 1 k-point, spin-polarised): 18 to 22 s each on 16 vCPUs (AMD EPYC), summing to 1.9 min.", "Together these used 69 vCPU-hours."]}}